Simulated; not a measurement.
{"material": "amorphous Sn₇₄In₁₅Zn₁₁ oxide", "family": "amorphous oxide semiconductors", "design": {"base": "Sn", "second": "In", "second_percent": 15, "third": "Zn", "third_percent": 11, "fourth": null, "fourth_percent": 0}, "nominal_atomic_percent": {"In": 5.33, "O": 64.48, "Sn": 26.29, "Zn": 3.91}, "method": "One cell of this glass, which learned potentials quenched from the melt and DFT then relaxed. One cell's values scatter about the glass's. Springs kept the hot anions from pairing. So fast a quench leaves more disorder than a real glass has, and the composition may really crystallise or unmix. VASP then calculated the cells in r²SCAN+rVV10 at one k-point, without spin. A cell counts as relaxed if no force is over 0.15 eV/Å. A learned potential proposes how the ions follow a strain or a field, and directions in which it slides are pinned. That can leave one cell's modulus a fifth too high. The moduli are Voigt's averages, an upper bound. Neighbours are counted within 1.32 times the cation's usual distance to its three nearest anions, and their means are over the cations. The mean bond length averages each kind of bond's median. The formation energy is from the elements' crystals and molecules, whose runs had their own cutoff and k-meshes, with no correction. The electrons' responses are plain r²SCAN's. ε∞ is from our DFT code, by perturbation theory on a 3×3×3 mesh, with the cells as VASP had relaxed them. The ions' part of κ is VASP's, with Born charges from a finite field at one k-point. The spectrum is VASP's, of independent electrons on a 3×3×3 mesh, with the empty bands raised by HSE06's shift. Tauc's line is fitted where α is 30,000 to 200,000 per cm, and no gap is given where it ends well below the cells' lowest transitions. The index is at 633 nm, from our DFT code's ε∞, with that spectrum's dispersion.", "check_against_measurements": {"summary": "Against measurements on dense films and bulk glasses of oxides and oxynitrides, this method's mean error, and its root-mean-square error in a change, were: density 1% low and 5% (45 cases); Young's modulus 18% low and 21% (29 cases); index 1% high and 3% (34 cases); dielectric constant κ 3% low and 37% (76 cases); Tauc gap 13% low and 23% (31 cases, and 1 with no value). Over amorphous materials of all sorts, they were 1% high and 2% for 50 bond lengths, and 1% high and 13% for 53 coordination numbers. No formation energy or thermal conductivity was compared. Those cases had ε∞ from VASP's finite field at one k-point, so the index and κ with our DFT code's ε∞ haven't been compared with measurements.", "properties": {"density": {"bar": "met", "least_change_taken_as_resolved": "12%"}, "Young's modulus": {"bar": "missed, with an error in a change of 21% (23% among films), against a bar of 11% and 64% for predicting no change", "least_change_taken_as_resolved": "26%"}, "refractive index": {"bar": "missed, with an error in a change of 4.1% among films, against a bar of 3.5% and 19% for predicting no change", "least_change_taken_as_resolved": "7%"}, "dielectric constant κ": {"bar": "missed, with an error in a change of 37% (45% among films), against a bar of 15% and 90% for predicting no change", "least_change_taken_as_resolved": "57%"}, "mean bond length": {"bar": "missed, with an error in a change of 2.7% among films, against a bar of 2% and 22% for predicting no change", "least_change_taken_as_resolved": "4%"}, "mean coordination number": {"bar": "missed, with an error in a change of 13% (15% among films), against a bar of 10% and 69% for predicting no change", "least_change_taken_as_resolved": "17%"}}}, "atoms_in_the_cell": {"In": 4, "O": 64, "Sn": 27, "Zn": 4}, "density_g_per_cm3": 6.482, "youngs_modulus_gpa": 126.288, "mean_coordination": 5.714, "mean_bond_length_angstrom": 2.066, "formation_energy_ev_per_atom": -1.74, "static_dielectric_constant": 14.123, "refractive_index": 2.142, "bulk_modulus_gpa": 116.164, "shear_modulus_gpa": 47.879, "electronic_dielectric_constant": 4.323, "hse06_gap_between_levels_at_gamma_ev": 1.899, "failures": [], "structure_from_the_learned_potential": {"cubic_cell_side_angstrom": 10.903, "positions_angstrom": {"In": [[9.941, 1.434, 1.559], [5.654, 7.522, 3.644], [0.066, 3.16, 7.701], [2.906, 0.034, 10.406]], "O": [[2.129, 6.469, 3.526], [4.971, 6.752, 7.657], [1.502, 2.976, 9.208], [5.134, 0.725, 1.047], [0.854, 9.161, 3.442], [10.671, 3.279, 0.625], [3.6, 4.169, 10.849], [1.207, 9.915, 6.137], [4.995, 5.064, 2.011], [8.074, 0.544, 2.592], [8.47, 4.809, 5.143], [5.912, 7.48, 10.855], [2.808, 4.386, 5.202], [1.997, 0.23, 8.534], [6.168, 0.014, 5.095], [6.253, 3.085, 0.206], [1.285, 5.436, 0.727], [3.811, 3.871, 7.902], [4.101, 9.469, 6.964], [9.066, 3.591, 8.256], [9.134, 10.417, 5.135], [10.42, 1.999, 3.487], [1.483, 2.344, 6.429], [6.644, 3.098, 8.443], [9.715, 5.262, 2.634], [2.631, 3.285, 2.558], [10.292, 1.028, 7.599], [9.964, 9.948, 9.61], [8.249, 4.939, 0.067], [1.455, 8.472, 8.825], [0.051, 10.706, 1.085], [0.308, 4.135, 4.618], [6.916, 8.464, 5.188], [6.126, 9.303, 2.627], [3.703, 8.968, 4.32], [7.255, 6.52, 2.881], [7.693, 2.239, 5.747], [3.377, 10.133, 1.706], [2.503, 0.88, 4.017], [4.069, 1.208, 6.284], [5.254, 2.068, 3.306], [10.171, 7.373, 0.644], [8.476, 7.626, 9.291], [7.788, 3.246, 2.552], [7.796, 5.896, 7.574], [9.172, 8.676, 3.229], [10.717, 5.907, 9.545], [4.125, 1.561, 9.296], [5.685, 3.911, 5.952], [2.553, 6.65, 6.72], [7.507, 10.763, 7.665], [7.09, 10.071, 0.058], [4.7, 6.027, 4.639], [10.489, 7.033, 4.931], [3.095, 6.704, 9.857], [6.328, 8.735, 8.45], [4.198, 7.569, 1.817], [1.552, 8.397, 0.998], [10.896, 5.305, 7.016], [4.042, 9.304, 9.977], [10.079, 8.548, 7.123], [5.693, 5.243, 9.801], [8.392, 1.637, 0.149], [2.294, 1.544, 0.754]], "Sn": [[0.289, 10.171, 8.076], [6.785, 1.704, 1.61], [4.142, 5.296, 6.474], [2.829, 2.03, 7.826], [3.4, 8.009, 8.264], [4.939, 3.365, 9.561], [5.704, 1.982, 5.264], [10.549, 9.015, 5.089], [1.175, 7.142, 10.408], [4.466, 6.073, 0.343], [10.556, 8.962, 1.75], [7.632, 9.95, 3.811], [1.773, 3.456, 0.294], [3.562, 1.258, 2.338], [5.336, 9.364, 0.742], [9.395, 3.663, 3.816], [2.618, 8.434, 2.723], [3.497, 4.947, 3.35], [6.613, 6.823, 9.006], [9.726, 6.673, 7.939], [6.154, 9.6, 6.676], [10.102, 5.316, 0.71], [7.596, 4.025, 6.772], [8.047, 9.673, 9.323], [3.043, 10.456, 5.454], [8.009, 3.226, 9.956], [1.137, 5.789, 5.362]], "Zn": [[8.873, 6.613, 3.832], [1.352, 2.495, 4.418], [7.054, 4.929, 1.898], [8.77, 0.825, 6.528]]}}, "structure_relaxed_by_dft": {"cubic_cell_side_angstrom": 10.824, "positions_angstrom": {"In": [[10.103, 1.444, 1.43], [5.738, 7.322, 3.529], [0.185, 3.195, 7.37], [2.131, 10.332, 10.768]], "O": [[2.124, 6.337, 3.559], [4.884, 6.727, 7.669], [1.501, 3.011, 9.003], [5.255, 0.743, 1.68], [0.786, 9.131, 3.427], [10.642, 3.255, 0.485], [3.646, 4.126, 10.719], [1.1, 9.739, 6.145], [4.959, 5.027, 1.967], [8.397, 0.13, 2.132], [8.439, 4.885, 5.089], [5.754, 7.584, 10.708], [2.681, 4.295, 5.245], [1.806, 0.197, 8.81], [6.348, 0.296, 4.629], [6.388, 2.922, 0.136], [1.319, 5.394, 0.778], [3.841, 3.756, 7.827], [3.848, 9.495, 6.992], [9.163, 3.709, 8.127], [9.097, 10.397, 4.963], [10.426, 1.952, 3.385], [2.013, 1.573, 6.349], [6.76, 3.142, 8.341], [9.886, 4.922, 2.837], [2.386, 3.341, 2.422], [10.296, 1.158, 7.329], [9.699, 10.121, 9.444], [8.244, 4.826, 0.225], [1.256, 8.375, 8.816], [0.201, 10.543, 0.92], [0.131, 3.702, 5.259], [6.655, 8.597, 5.107], [6.223, 9.054, 2.405], [3.582, 9.098, 4.399], [7.272, 6.201, 2.787], [7.857, 2.415, 5.519], [3.327, 10.081, 1.747], [2.397, 0.888, 3.865], [4.594, 0.921, 6.272], [4.61, 2.756, 3.601], [10.068, 7.27, 0.807], [8.324, 7.766, 9.323], [7.678, 2.839, 2.577], [7.764, 5.994, 7.56], [9.051, 8.46, 3.262], [10.52, 5.861, 9.607], [4.348, 1.513, 9.347], [5.747, 3.972, 5.976], [2.551, 6.63, 6.677], [7.314, 0.136, 7.452], [6.686, 10.407, 10.661], [4.655, 5.944, 4.617], [10.463, 6.942, 4.862], [3.026, 6.626, 9.774], [6.232, 8.839, 8.184], [4.119, 7.502, 1.855], [1.546, 8.349, 1.015], [0.093, 5.483, 7.107], [3.772, 9.267, 9.949], [9.806, 8.557, 7.069], [5.783, 5.256, 9.798], [8.642, 1.572, 10.681], [2.317, 1.527, 0.659]], "Sn": [[0.195, 10.182, 7.977], [7.047, 1.282, 1.134], [4.11, 5.257, 6.477], [2.902, 1.809, 8.084], [3.272, 8.002, 8.222], [5.054, 3.368, 9.451], [5.767, 2.145, 5.084], [10.393, 8.903, 5.077], [1.136, 7.031, 10.384], [4.435, 6.059, 0.331], [10.393, 8.914, 1.805], [7.587, 9.871, 3.657], [1.815, 3.45, 0.223], [3.503, 1.433, 2.313], [5.096, 9.375, 0.735], [9.164, 3.374, 3.965], [2.587, 8.332, 2.866], [3.55, 4.712, 3.384], [6.506, 6.94, 8.903], [9.638, 6.75, 8.017], [5.837, 9.915, 6.464], [10.062, 5.226, 0.901], [7.638, 4.138, 6.746], [7.803, 9.811, 9.091], [2.836, 10.62, 5.511], [8.16, 3.277, 9.81], [1.132, 5.724, 5.381]], "Zn": [[8.863, 6.394, 3.791], [1.321, 2.422, 4.382], [6.914, 4.54, 1.873], [8.721, 0.862, 6.347]]}}, "run_times": ["melt and quench on the learned potential PET-MAD-S 1.6, 6 runs (99 to 101 atoms): 7,591 to 13,020 s each on 4 vCPUs (AMD EPYC, Intel Xeon).", "r²SCAN response to a field in our DFT code, 4 runs (99 to 101 atoms): 28 to 34 s each on one H100."]}